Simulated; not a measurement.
{"formula": "Y2TiRh4As3", "space_group": "P-4m2", "property": "relaxed structure and formation energy", "method": {"name": "r²SCAN", "program": "dft", "known_error": "On compounds other than oxides and halides in our tests, it missed measured formation enthalpies by 0.06 eV per atom and volumes by 1.6% on average. Its competing phases and elements may have used any of our builds. Put on one zero, their energies agreed within 0.13 meV per atom in nine of ten, but about one magnetic run in fifty ended in another state."}, "notes": ["A learned potential took the relaxation's first steps, and DFT finished it. No distortion of lower symmetry was looked for, except any that an order of spins or orbitals brings, so the crystal may be unstable against one.", "The hull is built from a list of measured and predicted phases of these elements, in the same method. Most of those were relaxed by a learned potential and then loosely by DFT, which in a few left the potential's cell as it was.", "In our tests the cohesive energies of 22 transition metals missed by 0.4 eV per atom on average, and a compound carries its elements' errors in proportion.", "The states at the Fermi level are averaged over about 0.1 eV.", "A label such as Rh1 counts that element's sites, in the structure's order.", "Our list of phases has no other structure of this formula, so none was compared."], "structure": {"cell": {"a": 4.025, "c": 10.818}, "sites": [["Y", "2g", 0, 0.5, 0.2692], ["Ti", "1a", 0, 0, 0], ["Rh", "1c", 0.5, 0.5, 0.5], ["Rh", "1d", 0, 0, 0.5], ["Rh", "2g", 0, 0.5, 0.861], ["As", "1b", 0.5, 0.5, 0], ["As", "2g", 0, 0.5, 0.6385]], "relaxed_in": "r²SCAN", "before_relaxation": {"source": "a calculated one from the Alexandria database", "space_group": "P-4m2", "cell": {"a": 4.049, "c": 10.907}, "sites": [["Y", "2g", 0, 0.5, 0.2692], ["Ti", "1a", 0, 0, 0], ["Rh", "1c", 0.5, 0.5, 0.5], ["Rh", "1d", 0, 0, 0.5], ["Rh", "2g", 0, 0.5, 0.8608], ["As", "1b", 0.5, 0.5, 0], ["As", "2g", 0, 0.5, 0.6385]]}}, "values": {"formation_energy_eV_per_atom": -1.048, "energy_above_hull_meV_per_atom": 103, "cohesive_energy_eV_per_atom": 5.38, "band_gap_eV": 0.0, "states_at_fermi_level_per_eV_per_atom": 0.58, "unenhanced_sommerfeld_coefficient_mJ_per_K2_per_mol_of_atoms": 1.37, "density_g_per_cm3": 8.17, "volume_Å3_per_atom": 17.53, "magnetic_order": "none", "dimensions_of_bonding": 3, "is_polar": false, "nearest_neighbours_Å": {"Rh–As": 2.41, "Ti–Rh": 2.51, "Y–As": 3.02}, "neighbours": {"Y": "6 As (4 at 3.02 and 2 at 3.54 Å), 8 Rh (4 at 3.18 and 4 at 3.21 Å) and 2 Ti at 3.54 Å [YAs₆ trigonal prism; 1 more As at 4.00 Å]", "Ti": "4 Rh at 2.51 Å, 4 As at 2.85 Å and 4 Y at 3.54 Å", "Rh1 and Rh2": "4 As at 2.51 Å, 4 Rh at 2.85 Å and 4 Y at 3.21 Å [RhAs₄ tetrahedron]", "Rh3": "3 As (1 at 2.41 and 2 at 2.51 Å), 2 Ti at 2.51 Å and 4 Y at 3.18 Å", "As1": "4 Rh at 2.51 Å, 4 Ti at 2.85 Å and 4 Y at 3.54 Å", "As2": "5 Rh (1 at 2.41 and 4 at 2.51 Å) and 4 Y at 3.02 Å"}, "lowest_mixture_of_other_formulas": [{"formula": "Ti2Rh5As", "space_group": "Pbam", "share_of_atoms": 0.4, "formation_energy_eV_per_atom": -0.81, "structure_is_from": "Alexandria"}, {"formula": "YAs", "space_group": "Fm-3m", "share_of_atoms": 0.307, "formation_energy_eV_per_atom": -1.816, "structure_is_from": "the Materials Project"}, {"formula": "Y6Rh20As13", "space_group": "P-3", "share_of_atoms": 0.269, "formation_energy_eV_per_atom": -0.912, "structure_is_by_analogy": true}, {"formula": "Y3Rh7As4", "space_group": "C2/m", "share_of_atoms": 0.024, "formation_energy_eV_per_atom": -0.99, "structure_is_from": "Alexandria"}], "energy_above_that_mixture_meV_per_atom": 103}, "notes_on_the_results": {"notes": ["Through its 6 As, Y shares faces with 2 Y, edges with 2 Y, 2 Ti and 9 Rh, and corners with 8 Y (Y–As–Y 133 to 141°), 4 Ti and 10 Rh. Through its 4 As, Ti shares edges with 4 Y, 4 Ti and 4 Rh, and corners with 8 Y, 4 Ti (Ti–As–Ti 180°) and 8 Rh. Through their 4 As, Rh1 and Rh2 each share edges with 4 Y and 4 Rh, and corners with 8 Y and 8 Rh (Rh–As–Rh 107 to 127°). Through its 3 As, Rh3 shares edges with 5 Y and 2 Ti, and corners with 2 Y, 4 Ti and 10 Rh (Rh–As–Rh 106 to 127°).", "The formation energy is relative to hcp Y (ferromagnetic in r²SCAN, unlike the real metal; the moments lower that metal by about 40 meV per Y atom), ω-Ti (lower in r²SCAN than its usual form), fcc Rh and black As (not its usual form).", "No lower state came from starting with parallel or opposed spins. The first, coarse run had moments, which died in the relaxation."]}, "run_times": {"relaxation_and_ground_state": ["The learned potential PET-MAD, first guess at the structure, which DFT may not use (10 atoms): 15 s on 4 vCPUs (AMD EPYC).", "r²SCAN single point, 9 runs: from 9 s (10 atoms, 196 k-points, light settings) to 63 s (20 atoms, 98 k-points, spin-polarised, light settings) on 4 vCPUs, summing to 3.4 min.", "r²SCAN single point, 2 runs (20 atoms, spin-polarised, light settings): 11 s (100 k-points) and 20 s (128 k-points) on 16 vCPUs (AMD EPYC).", "r²SCAN relaxation, 2 runs (10 atoms, 256 k-points, spin-polarised, 4 steps): 15 to 16 s each on 16 vCPUs (AMD EPYC).", "r²SCAN single point with band energies (10 atoms, 256 k-points, bands at 126 k-points): 17 s on 16 vCPUs (Intel Xeon).", "Together these used 36 vCPU-minutes."]}}